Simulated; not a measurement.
{"formula": "ScTaO4", "space_group": "Pnc2", "property": "shifts of the vibrations at Γ with pressure", "method": {"name": "harmonic modes at Γ, from force constants by perturbation theory in r²SCAN, in cells with 2% less and more volume, with the shape and atoms relaxed", "program": "The DFT code, with our own scripts for the modes and their slopes", "known_error": "In our tests on 14 insulators without moments, half of 62 measured slopes, all under 10 cm⁻¹ per GPa, were met within 0.4, and nine in ten within 1.1."}, "notes": ["A Grüneisen parameter is −d ln ν/d ln V, and a slope is that times the frequency over the bulk modulus, both at zero pressure and 0 K.", "In our tests, two codes' Grüneisen parameters differed by up to 0.15 for lines above 170 cm⁻¹, and mostly by up to 0.4 for those from 90 to 150, and none under 90 was compared. For a line near 90 cm⁻¹ that pressure softens fast, they were −5.9 and −4.4.", "Polar modes are taken at their transverse frequencies.", "The values leave out spin–orbit coupling.", "The remaining notes are on the crystal's structure and ground state.", "In a wide-gap oxide of Ti, V, Nb, Ta, Mo or W, the gap in r²SCAN is typically 0 to 15% below the measured edge of absorption, by our tests."], "structure": {"cell": {"a": 5.141, "b": 4.781, "c": 5.686}, "sites": [["Sc", "2a", 0, 0, 0], ["Ta", "2b", 0.5, 0, 0.354], ["O", "4c", 0.1862, 0.212, 0.2857], ["O", "4c", 0.342, 0.738, 0.5638]], "relaxed_in": "r²SCAN", "starting_structure": "a calculated one from the Alexandria database"}, "values": {"highest_mode_slope_cm-1_per_GPa": 4.0, "highest_mode_gruneisen_parameter": 0.86, "least_gruneisen_parameter_of_modes_from_50_cm-1": -2.01, "modes": [{"frequency_cm-1": 138, "symmetry": "B1", "allowed_in": "Raman and infrared", "gruneisen_parameter": 1.0, "slope_cm-1_per_GPa": 0.7, "kinetic_energy_and_motion": "Ta 69%, Sc 20%"}, {"frequency_cm-1": 141, "symmetry": "B2", "allowed_in": "Raman and infrared", "gruneisen_parameter": 0.6, "slope_cm-1_per_GPa": 0.5, "kinetic_energy_and_motion": "Ta 76%, O 17%"}, {"frequency_cm-1": 146, "symmetry": "A1", "allowed_in": "Raman and infrared", "gruneisen_parameter": -0.3, "slope_cm-1_per_GPa": -0.2, "kinetic_energy_and_motion": "Sc 49%, Ta 28%, O 23%"}, {"frequency_cm-1": 192, "symmetry": "B1", "allowed_in": "Raman and infrared", "gruneisen_parameter": -2.01, "slope_cm-1_per_GPa": -2.1, "kinetic_energy_and_motion": "O 86%"}, {"frequency_cm-1": 195, "symmetry": "A2", "allowed_in": "Raman", "gruneisen_parameter": 0.28, "slope_cm-1_per_GPa": 0.3, "kinetic_energy_and_motion": "Ta 90%"}, {"frequency_cm-1": 196, "symmetry": "B2", "allowed_in": "Raman and infrared", "gruneisen_parameter": -0.67, "slope_cm-1_per_GPa": -0.7, "kinetic_energy_and_motion": "O 44%, Ta 43%"}, {"frequency_cm-1": 214, "symmetry": "B1", "allowed_in": "Raman and infrared", "gruneisen_parameter": -1.41, "slope_cm-1_per_GPa": -1.6, "kinetic_energy_and_motion": "O 80%, Sc 16%"}, {"frequency_cm-1": 229, "symmetry": "B2", "allowed_in": "Raman and infrared", "gruneisen_parameter": 0.53, "slope_cm-1_per_GPa": 0.7, "kinetic_energy_and_motion": "Sc 65%, O 30%"}, {"frequency_cm-1": 261, "symmetry": "B2", "allowed_in": "Raman and infrared", "gruneisen_parameter": 0.99, "slope_cm-1_per_GPa": 1.4, "kinetic_energy_and_motion": "Sc 85%"}, {"frequency_cm-1": 279, "symmetry": "A1", "allowed_in": "Raman and infrared", "gruneisen_parameter": 0.8, "slope_cm-1_per_GPa": 1.2, "kinetic_energy_and_motion": "O 72%, Sc 27%"}, {"frequency_cm-1": 283, "symmetry": "B1", "allowed_in": "Raman and infrared", "gruneisen_parameter": 2.56, "slope_cm-1_per_GPa": 3.9, "kinetic_energy_and_motion": "O 55%, Sc 30%, Ta 15%"}, {"frequency_cm-1": 287, "symmetry": "A1", "allowed_in": "Raman and infrared", "gruneisen_parameter": -0.63, "slope_cm-1_per_GPa": -1.0, "kinetic_energy_and_motion": "O 93%"}, {"frequency_cm-1": 309, "symmetry": "B2", "allowed_in": "Raman and infrared", "gruneisen_parameter": 0.8, "slope_cm-1_per_GPa": 1.3, "kinetic_energy_and_motion": "O 96%"}, {"frequency_cm-1": 309, "symmetry": "A2", "allowed_in": "Raman", "gruneisen_parameter": 1.09, "slope_cm-1_per_GPa": 1.8, "kinetic_energy_and_motion": "Sc 77%, O 21%"}, {"frequency_cm-1": 341, "symmetry": "A2", "allowed_in": "Raman", "gruneisen_parameter": 0.04, "slope_cm-1_per_GPa": 0.1, "kinetic_energy_and_motion": "O 88%"}, {"frequency_cm-1": 346, "symmetry": "B1", "allowed_in": "Raman and infrared", "gruneisen_parameter": 2.19, "slope_cm-1_per_GPa": 4.1, "kinetic_energy_and_motion": "Sc 66%, O 21%"}, {"frequency_cm-1": 393, "symmetry": "A2", "allowed_in": "Raman", "gruneisen_parameter": 0.15, "slope_cm-1_per_GPa": 0.3, "kinetic_energy_and_motion": "O 95%"}, {"frequency_cm-1": 409, "symmetry": "B1", "allowed_in": "Raman and infrared", "gruneisen_parameter": 1.25, "slope_cm-1_per_GPa": 2.8, "kinetic_energy_and_motion": "O 81%"}, {"frequency_cm-1": 414, "symmetry": "A1", "allowed_in": "Raman and infrared", "gruneisen_parameter": 1.82, "slope_cm-1_per_GPa": 4.1, "kinetic_energy_and_motion": "O 92%"}, {"frequency_cm-1": 415, "symmetry": "B2", "allowed_in": "Raman and infrared", "gruneisen_parameter": 2.63, "slope_cm-1_per_GPa": 5.9, "kinetic_energy_and_motion": "O 90%"}, {"frequency_cm-1": 427, "symmetry": "B1", "allowed_in": "Raman and infrared", "gruneisen_parameter": 1.89, "slope_cm-1_per_GPa": 4.4, "kinetic_energy_and_motion": "O 58%, Sc 31%"}, {"frequency_cm-1": 444, "symmetry": "A1", "allowed_in": "Raman and infrared", "gruneisen_parameter": 0.92, "slope_cm-1_per_GPa": 2.2, "kinetic_energy_and_motion": "O 100%; stretches Ta–O"}, {"frequency_cm-1": 469, "symmetry": "A2", "allowed_in": "Raman", "gruneisen_parameter": 1.74, "slope_cm-1_per_GPa": 4.4, "kinetic_energy_and_motion": "O 95%"}, {"frequency_cm-1": 482, "symmetry": "B2", "allowed_in": "Raman and infrared", "gruneisen_parameter": 1.87, "slope_cm-1_per_GPa": 4.9, "kinetic_energy_and_motion": "O 97%"}, {"frequency_cm-1": 498, "symmetry": "B2", "allowed_in": "Raman and infrared", "gruneisen_parameter": 1.65, "slope_cm-1_per_GPa": 4.5, "kinetic_energy_and_motion": "O 94%; stretches Ta–O"}, {"frequency_cm-1": 523, "symmetry": "B1", "allowed_in": "Raman and infrared", "gruneisen_parameter": 1.64, "slope_cm-1_per_GPa": 4.6, "kinetic_energy_and_motion": "O 93%; stretches Ta–O"}, {"frequency_cm-1": 590, "symmetry": "A2", "allowed_in": "Raman", "gruneisen_parameter": 1.52, "slope_cm-1_per_GPa": 4.9, "kinetic_energy_and_motion": "O 99%"}, {"frequency_cm-1": 604, "symmetry": "A1", "allowed_in": "Raman and infrared", "gruneisen_parameter": 1.36, "slope_cm-1_per_GPa": 4.5, "kinetic_energy_and_motion": "O 98%; stretches Ta–O"}, {"frequency_cm-1": 617, "symmetry": "B2", "allowed_in": "Raman and infrared", "gruneisen_parameter": 1.64, "slope_cm-1_per_GPa": 5.5, "kinetic_energy_and_motion": "O 98%; stretches Ta–O"}, {"frequency_cm-1": 621, "symmetry": "A2", "allowed_in": "Raman", "gruneisen_parameter": 1.03, "slope_cm-1_per_GPa": 3.5, "kinetic_energy_and_motion": "O 96%; stretches Ta–O"}, {"frequency_cm-1": 669, "symmetry": "B1", "allowed_in": "Raman and infrared", "gruneisen_parameter": 1.33, "slope_cm-1_per_GPa": 4.8, "kinetic_energy_and_motion": "O 94%; stretches Ta–O"}, {"frequency_cm-1": 741, "symmetry": "A1", "allowed_in": "Raman and infrared", "gruneisen_parameter": 0.84, "slope_cm-1_per_GPa": 3.4, "kinetic_energy_and_motion": "O 100%; stretches Ta–O"}, {"frequency_cm-1": 856, "symmetry": "A2", "allowed_in": "Raman", "gruneisen_parameter": 0.86, "slope_cm-1_per_GPa": 4.0, "kinetic_energy_and_motion": "O 99%; stretches Ta–O"}], "bulk_modulus_GPa": 185, "percent_change_of_axes_for_1_percent_of_volume": {"a": 0.36, "b": 0.21, "c": 0.43}}, "ground_state": {"method": "r²SCAN", "program": "dft", "energy_above_hull_meV_per_atom": 17, "magnetic_order": "none"}, "notes_on_the_results": {"notes": ["A separate calculation of its harmonic spectrum, by frozen waves, found no imaginary mode at its own wavevectors.", "The remaining notes are on the crystal's structure and ground state.", "The crystal lies 17 meV per atom above another structure of this formula, one from the Materials Project in space group P2/c."]}, "run_times": {"this_property": ["r²SCAN relaxation in a fixed cell, 8 runs (12 atoms, 256 k-points): from 8 s (1 step) to 18 s (4 steps) on 16 vCPUs (AMD EPYC), summing to 2.0 min.", "r²SCAN DFPT Γ-point phonons with their ground state, 3 runs (12 atoms, 72 k-points): 20 to 51 s each on 16 vCPUs (Intel Xeon), summing to 1.7 min.", "Together these used 60 vCPU-minutes."]}}